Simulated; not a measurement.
{"material": "amorphous SiO₂/largely crystalline HfO₂ with an oxide layer of 75% W and 25% Pb", "family": "dipole layers between amorphous silica and largely crystalline hafnia", "design": {"dopant": "Pb", "codopant": "W", "share": 75}, "added_cations_1e14_per_cm2": {"Pb": 1.81, "W": 5.44}, "method": "Learned potentials made this structure. NEP89 quenched the two films, and PET-MAD relaxed them, and then, with every mass set to 25 u, melted the middle of the stack at 5000 K, held it at 3200 K for 4.5 ps, cooled it to 1400 K in 9 ps and then to 100 K, and relaxed it. r²SCAN at 500 eV (PAW, Γ point, dipole correction) then relaxed it for up to 12 steps, towards 0.12 eV/Å. Atoms tagged 0 stayed where the potentials put them, and those tagged 2 moved as one body. The undoped stacks' and crystalline oxides' values were calculated beforehand in the DFT code, with the same PAW files. A threshold shift is the vacuum step of a blank, which is the same stack with a layer of HfO₂, less this stack's.", "check_against_measurements": "This method missed its check: for six elements, differences between mean shifts were 0.32 V off, where 0.25 was allowed and predicting no change gives 0.44. That supports a large change's direction, and not its size. The other quantities are unchecked. No measured shift was compared for Pb. No measured shift was compared for W.", "limits": "There is no silicon channel, gate metal or fixed charge, and the layer was put at the interface by hand. The potentials have no explicit long-range electrostatics. PET-MAD's energies favour large dipoles more than r²SCAN's do, so it probably exaggerates differences between layers. The slab's free faces can set its gap. The melt's height is fixed by an assumed volume for each oxide, which the added thickness mostly repeats.", "note": "This is one small glass. Its step scatters from glass to glass by 0.6 to 1.2 V, depending on the layer, so only the mean of many is a prediction. A state's shares are as the DFT code divides it among the atoms, and another division would give other shares.", "zero_of_the_shifts": "The blank only adds HfO₂ to HfO₂, which should shift nothing, yet its vacuum step lies 0.26 ± 0.05 V from that of the stack with no layer, for an unknown cause. So the zero of these shifts is unsure by about that much, and those from the blank were mostly more negative than the measured ones.", "threshold_shift_of_all_cells_V": {"mean": -0.523, "standard_error": 0.065, "cells": 128, "mean_from_the_stack_with_no_layer": -0.258}, "r2SCAN": {"vacuum_step_hafnia_less_silica_eV": -0.917, "slab_gap_eV": 2.856, "highest_filled_state_shares": {"O": 0.95, "Si": 0.0, "Hf": 0.05, "W": 0.0, "Pb": 0.0}, "lowest_empty_state_shares": {"O": 0.39, "Si": 0.02, "Hf": 0.0, "W": 0.58, "Pb": 0.0}, "threshold_shift_V": -0.923, "largest_force_left_eV_per_angstrom": 0.283, "dopants": {"Pb": {"effective_coordination_number": 2.77, "oxygen_bond_angstrom": 2.326, "share_of_its_oxygens_on_Si": 0.5, "share_of_its_oxygens_on_Hf": 0.17}, "W": {"effective_coordination_number": 4.37, "oxygen_bond_angstrom": 1.824, "share_of_its_oxygens_on_Si": 0.24, "share_of_its_oxygens_on_Hf": 0.32}}, "Si_O_Si_bridges": 44, "oxygens_on_one_Si": 8, "O_O_bonds": 0}, "structure_from_the_learned_potentials": {"cell_angstrom": [10.5, 10.5, 31.0], "elements": "O Si O Si O O Si Si O Si O Si O O O O Si O O O O Si Si O O O Si O O O O O Si O O O O Si O O O O Si O O Si Si Si O O O Si O O Si O O O O O O Si Si O O O O O Si Si Si Si O Hf O O Hf O O O Hf Hf O O O Hf O Hf O Hf O O Hf O O O O Hf O O O O O Hf Hf O O Hf Hf O O Hf Hf O Hf O O Hf O O O O O O O O Hf O Hf O Hf O O O O O O Hf O O O Hf Hf Hf O O W O O O W O O O O O W O O O O O O Pb O W O Pb W W O O", "tags": "0011100001111100010101111001100101010111011010111111001101100000000000111122222221121211112122221211111121212222222221211112222111221212111121111111111111111111111111111111", "positions_angstrom": [[10.264, 2.8, 5.654], [2.263, 7.018, 7.199], [5.162, 5.226, 12.582], [6.444, 0.587, 12.436], [4.104, 9.003, 10.117], [3.798, 2.827, 8.444], [10.419, 5.594, 7.694], [8.931, 3.667, 6.163], [3.517, 6.931, 6.196], [5.899, 5.942, 13.812], [6.325, 2.937, 9.646], [4.706, 2.714, 9.776], [7.855, 4.342, 11.459], [4.46, 1.182, 10.292], [2.628, 7.058, 8.779], [5.298, 7.05, 8.019], [6.586, 6.3, 8.612], [7.652, 0.145, 13.444], [7.691, 7.498, 8.677], [8.823, 6.656, 10.946], [1.378, 5.684, 7.015], [9.01, 0.904, 13.898], [4.462, 8.097, 15.489], [8.926, 2.452, 10.049], [0.726, 0.229, 11.274], [4.754, 1.205, 6.502], [3.985, 2.627, 6.839], [6.993, 2.01, 11.933], [9.21, 4.228, 16.106], [5.816, 10.239, 8.473], [1.142, 0.468, 6.284], [5.172, 7.329, 14.23], [9.658, 3.0, 8.724], [10.49, 6.537, 16.933], [2.437, 2.69, 6.291], [9.887, 1.922, 12.865], [10.167, 6.987, 8.471], [8.528, 5.626, 12.192], [4.16, 3.943, 10.673], [6.273, 10.068, 11.177], [7.506, 3.908, 5.377], [1.643, 8.368, 10.753], [5.153, 10.222, 9.994], [3.308, 9.922, 7.594], [2.392, 0.257, 15.969], [5.055, 7.336, 6.432], [0.631, 9.512, 10.193], [9.071, 7.502, 9.589], [6.023, 5.813, 10.075], [0.439, 4.176, 18.163], [9.605, 8.952, 10.087], [4.758, 5.412, 11.041], [1.452, 8.335, 6.691], [1.031, 9.946, 8.691], [3.034, 7.779, 10.165], [2.719, 9.59, 13.499], [5.306, 8.948, 6.209], [3.642, 6.579, 11.048], [7.428, 6.175, 13.304], [5.923, 6.235, 5.567], [10.247, 4.506, 8.876], [1.723, 9.815, 7.269], [6.281, 4.722, 6.138], [6.855, 5.044, 7.627], [4.933, 3.802, 6.21], [8.547, 2.899, 7.546], [9.44, 5.187, 6.473], [0.447, 2.175, 8.139], [0.943, 2.064, 6.57], [4.836, 10.209, 7.167], [0.666, 0.809, 12.774], [7.535, 2.953, 10.748], [2.435, 5.0, 20.021], [0.612, 9.215, 20.249], [0.654, 6.374, 25.56], [0.649, 8.815, 25.621], [9.403, 2.427, 25.199], [2.4, 6.423, 23.601], [4.149, 6.372, 25.558], [2.401, 1.175, 23.617], [2.4, 7.669, 25.19], [4.359, 4.134, 19.941], [5.98, 2.826, 19.883], [9.4, 9.148, 23.808], [9.408, 8.093, 19.932], [5.902, 2.427, 25.199], [2.441, 8.019, 19.943], [5.873, 1.452, 21.45], [0.676, 7.757, 21.716], [2.458, 6.621, 21.428], [5.897, 6.427, 23.6], [9.428, 0.054, 20.087], [0.653, 5.01, 24.083], [2.4, 3.893, 23.802], [7.651, 8.816, 25.623], [0.651, 3.572, 25.618], [7.665, 0.064, 21.97], [9.4, 7.671, 25.192], [7.599, 2.546, 21.774], [4.227, 5.246, 21.849], [7.659, 7.832, 21.742], [9.442, 5.44, 19.743], [4.146, 0.011, 21.957], [9.392, 6.734, 21.462], [4.151, 10.262, 24.099], [0.663, 10.488, 21.971], [9.403, 6.423, 23.604], [0.577, 4.086, 20.235], [7.652, 10.263, 24.102], [5.902, 3.898, 23.804], [7.652, 1.13, 25.576], [2.401, 2.425, 25.199], [0.651, 10.262, 24.1], [9.404, 3.893, 23.8], [7.654, 5.01, 24.081], [0.654, 1.128, 25.576], [4.149, 8.814, 25.62], [9.39, 1.422, 21.503], [4.152, 1.128, 25.575], [9.38, 2.911, 20.111], [5.964, 5.35, 19.929], [2.377, 1.932, 18.262], [0.883, 2.522, 21.459], [5.902, 9.152, 23.812], [7.654, 3.572, 25.614], [5.901, 1.179, 23.617], [5.9, 7.67, 25.19], [8.273, 1.375, 17.821], [7.668, 9.321, 20.289], [3.938, 2.542, 21.212], [4.15, 5.009, 24.082], [2.4, 9.148, 23.808], [7.724, 5.284, 21.878], [9.402, 1.174, 23.618], [5.902, 8.068, 19.92], [7.649, 6.375, 25.554], [2.355, 0.05, 20.005], [2.426, 1.272, 21.576], [0.546, 5.266, 21.886], [4.166, 7.776, 21.752], [4.15, 3.57, 25.615], [7.622, 3.962, 20.27], [4.228, 9.216, 20.244], [5.913, 6.689, 21.467], [7.955, 3.999, 18.131], [5.711, 4.902, 15.093], [3.517, 0.392, 14.295], [5.491, 7.772, 16.748], [1.998, 1.479, 13.407], [7.614, 9.349, 18.163], [2.437, 0.242, 17.836], [5.916, 0.045, 20.089], [3.972, 9.892, 18.184], [10.302, 10.35, 13.864], [3.963, 2.219, 15.26], [7.998, 6.509, 17.769], [9.581, 5.239, 17.663], [2.977, 4.682, 15.438], [4.651, 9.726, 15.243], [8.145, 8.352, 15.636], [8.768, 1.814, 15.197], [0.958, 9.662, 18.065], [4.993, 0.773, 13.173], [0.363, 3.926, 14.295], [9.881, 5.291, 12.968], [7.959, 2.656, 16.758], [2.972, 7.714, 15.832], [0.908, 8.459, 15.73], [7.291, 8.004, 17.08], [4.381, 3.839, 15.966], [6.256, 2.627, 16.38], [4.315, 4.042, 17.761]]}, "structure_after_r2SCAN": {"cell_angstrom": [10.5, 10.5, 31.0], "elements": "O Si O Si O O Si Si O Si O Si O O O O Si O O O O Si Si O O O Si O O O O O Si O O O O Si O O O O Si O O Si Si Si O O O Si O O Si O O O O O O Si Si O O O O O Si Si Si Si O Hf O O Hf O O O Hf Hf O O O Hf O Hf O Hf O O Hf O O O O Hf O O O O O Hf Hf O O Hf Hf O O Hf Hf O Hf O O Hf O O O O O O O O Hf O Hf O Hf O O O O O O Hf O O O Hf Hf Hf O O W O O O W O O O O O W O O O O O O Pb O W O Pb W W O O", "tags": "0011100001111100010101111001100101010111011010111111001101100000000000111122222221121211112122221211111121212222222221211112222111221212111121111111111111111111111111111111", "positions_angstrom": [[10.264, 2.8, 5.654], [2.263, 7.018, 7.199], [5.261, 5.199, 12.564], [6.684, 0.424, 12.345], [4.147, 8.953, 10.14], [3.798, 2.827, 8.444], [10.419, 5.594, 7.694], [8.931, 3.667, 6.163], [3.517, 6.931, 6.196], [6.131, 5.827, 13.754], [6.336, 2.837, 9.638], [4.711, 2.658, 9.778], [7.864, 4.29, 11.343], [4.467, 1.128, 10.305], [2.628, 7.058, 8.779], [5.298, 7.05, 8.019], [6.586, 6.3, 8.612], [7.942, -0.092, 13.237], [7.691, 7.498, 8.677], [8.882, 6.602, 10.885], [1.378, 5.684, 7.015], [9.32, 0.499, 13.842], [4.911, 7.972, 15.55], [8.963, 2.378, 10.028], [0.891, 0.235, 11.177], [4.754, 1.205, 6.502], [3.985, 2.627, 6.839], [7.124, 1.912, 11.931], [9.714, 3.622, 15.875], [5.816, 10.239, 8.473], [1.142, 0.468, 6.284], [5.483, 7.225, 14.221], [9.658, 3.0, 8.724], [10.98, 5.974, 16.432], [2.437, 2.69, 6.291], [10.171, 1.703, 13.002], [10.167, 6.987, 8.471], [8.66, 5.506, 12.072], [4.204, 3.892, 10.695], [6.422, 9.999, 11.035], [7.506, 3.908, 5.377], [1.664, 8.321, 10.758], [5.186, 10.181, 9.99], [3.308, 9.922, 7.594], [2.778, 0.156, 15.964], [5.055, 7.336, 6.432], [0.67, 9.474, 10.18], [9.081, 7.508, 9.576], [6.034, 5.793, 10.061], [1.101, 3.762, 17.807], [9.629, 8.945, 10.106], [4.798, 5.37, 11.042], [1.452, 8.335, 6.691], [1.031, 9.946, 8.691], [3.063, 7.738, 10.177], [3.036, 9.294, 13.603], [5.306, 8.948, 6.209], [3.654, 6.515, 11.043], [7.635, 6.057, 13.222], [5.923, 6.235, 5.567], [10.247, 4.506, 8.876], [1.723, 9.815, 7.269], [6.281, 4.722, 6.138], [6.855, 5.044, 7.627], [4.933, 3.802, 6.21], [8.547, 2.899, 7.546], [9.44, 5.187, 6.473], [0.447, 2.175, 8.139], [0.943, 2.064, 6.57], [4.836, 10.209, 7.167], [0.946, 0.61, 12.736], [7.565, 2.864, 10.716], [3.132, 4.517, 19.781], [1.311, 8.687, 20.071], [1.37, 5.842, 25.308], [1.365, 8.283, 25.37], [10.12, 1.895, 24.947], [3.116, 5.891, 23.35], [4.866, 5.84, 25.307], [3.117, 0.643, 23.366], [3.116, 7.137, 24.939], [5.042, 3.636, 19.786], [6.654, 2.33, 19.696], [10.116, 8.616, 23.557], [10.134, 7.562, 19.703], [6.619, 1.895, 24.948], [3.133, 7.509, 19.689], [6.581, 0.92, 21.214], [1.386, 7.222, 21.508], [3.146, 6.099, 21.172], [6.614, 5.895, 23.349], [10.135, -0.452, 19.855], [1.369, 4.478, 23.832], [3.117, 3.361, 23.55], [8.368, 8.283, 25.372], [1.368, 3.04, 25.366], [8.37, -0.461, 21.723], [10.117, 7.139, 24.94], [8.322, 2.014, 21.532], [4.922, 4.745, 21.624], [8.37, 7.304, 21.485], [10.131, 4.928, 19.437], [4.854, -0.509, 21.701], [10.108, 6.174, 21.204], [4.867, 9.73, 23.848], [1.359, 9.976, 21.747], [10.12, 5.891, 23.353], [1.301, 3.529, 19.886], [8.368, 9.731, 23.85], [6.619, 3.366, 23.553], [8.368, 0.598, 25.325], [3.118, 1.893, 24.948], [1.367, 9.73, 23.849], [10.121, 3.361, 23.548], [8.371, 4.477, 23.829], [1.371, 0.596, 25.324], [4.865, 8.282, 25.368], [10.112, 0.922, 21.254], [4.868, 0.596, 25.323], [10.08, 2.393, 19.823], [6.659, 4.841, 19.714], [2.74, 1.64, 18.501], [1.56, 2.016, 21.216], [6.618, 8.62, 23.56], [8.371, 3.04, 25.363], [6.618, 0.647, 23.366], [6.616, 7.138, 24.939], [8.283, 0.96, 17.844], [8.387, 8.807, 20.06], [4.643, 2.035, 21.044], [4.867, 4.477, 23.831], [3.116, 8.616, 23.557], [8.448, 4.761, 21.637], [10.118, 0.642, 23.367], [6.614, 7.563, 19.635], [8.366, 5.843, 25.303], [3.042, -0.498, 19.846], [3.116, 0.8, 21.355], [1.235, 4.712, 21.581], [4.876, 7.274, 21.469], [4.867, 3.038, 25.364], [8.317, 3.437, 20.054], [4.926, 8.716, 19.996], [6.628, 6.193, 21.215], [8.554, 3.555, 17.929], [6.05, 4.739, 14.991], [3.833, 0.164, 14.288], [6.03, 7.596, 16.705], [2.312, 1.196, 13.347], [8.459, 8.866, 17.932], [2.962, 0.003, 17.822], [6.623, -0.479, 19.846], [4.568, 9.77, 17.966], [10.609, 9.98, 13.647], [4.333, 2.026, 15.094], [8.578, 6.036, 17.461], [10.164, 4.727, 17.36], [3.366, 4.476, 15.491], [5.042, 9.592, 15.252], [8.587, 7.935, 15.372], [9.125, 1.051, 15.316], [1.592, 9.278, 17.939], [5.25, 0.511, 13.103], [0.736, 3.842, 14.007], [10.038, 5.068, 12.732], [8.332, 2.156, 16.65], [3.457, 7.559, 16.002], [1.399, 8.171, 15.708], [7.874, 7.588, 16.884], [4.792, 3.604, 15.854], [6.71, 2.393, 16.079], [4.863, 3.612, 17.647]]}, "run_times": ["melt and quench of 2 cells with the learned potential PET-MAD, 64 runs (172 atoms): 2,232 to 5,396 s each on 4 vCPUs (AMD EPYC, Intel Xeon).", "r²SCAN relaxation, 128 runs (172 atoms): 120 to 1,000 s each on 16 vCPUs (AMD EPYC, Intel Xeon).", "HSE06 single point, 4 runs (172 atoms): 479 to 562 s each on 16 vCPUs (AMD EPYC)."]}